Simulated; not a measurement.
{"formula": "KCu2NbS4", "space_group": "Ama2", "property": "elastic stiffness", "method": {"name": "r²SCAN, from the stresses under strains of about 1% with the atoms relaxed, at 0 K", "program": "dft", "known_error": "In our tests of r²SCAN on semiconductors and insulators without moments, the bulk modulus was typically 6% from the measured one (167 crystals), and the shear modulus 4%, mostly too high (57)."}, "notes": ["The constants are the independent ones, in Voigt's notation, with x along a and y in the plane of a and b.", "The first three moduli are a polycrystal's, as Hill's means of Reuss's and Voigt's bounds, and they give the sound speeds and the Debye temperature. The hydrostatic bulk modulus is a single crystal's, in the limit of zero pressure. The minimum conductivity is Cahill's estimate of what vibrations alone would carry in the same solid fully disordered, at high temperature, and isn't the crystal's.", "An elastically stable crystal can still have unstable vibrations.", "The remaining notes are on the crystal's structure and ground state.", "r²SCAN puts Cu's and Ag's filled d levels too high, so such a compound's gap is typically 0.6 to 1.1 eV too narrow, and can close."], "caution": "Some of these results are doubtful; see the notes after them.", "structure": {"cell": {"a": 7.448, "b": 18.413, "c": 5.502}, "sites": [["K", "4b", 0.25, 0.1787, 0], ["Cu", "4a", 0, 0, 0.272], ["Cu", "4b", 0.25, 0.3957, 0.2525], ["Nb", "4b", 0.25, 0.3887, 0.7524], ["S", "4b", 0.25, 0.2917, 0.4938], ["S", "4b", 0.25, 0.494, 0.5174], ["S", "8c", -0.0007, 0.1053, 0.4992]], "relaxed_in": "r²SCAN", "starting_structure": "a calculated one from the Materials Project"}, "values": {"bulk_modulus_GPa": 24.3, "shear_modulus_GPa": 11.2, "young_modulus_GPa": 29.1, "poisson_ratio": 0.3, "elastically_stable": true, "elastic_constants_GPa": {"C11": 41.7, "C12": 12.8, "C13": 10.0, "C22": 33.3, "C23": 11.0, "C33": 91.5, "C44": 6.0, "C55": 8.2, "C66": 7.4}, "density_g_per_cm3": 3.41, "hydrostatic_bulk_modulus_GPa": 22.7, "bulk_modulus_bounds_GPa": [22.7, 26.0], "shear_modulus_bounds_GPa": [9.2, 13.2], "universal_anisotropy_index": 2.3, "bulk_over_shear_modulus": 2.17, "young_moduli_along_x_y_z_GPa": [36.4, 28.7, 87.0], "linear_compressibilities_along_x_y_z_per_TPa": [15.7, 21.8, 6.59], "longitudinal_sound_speed_km_per_s": 3.39, "transverse_sound_speed_km_per_s": 1.81, "mean_sound_speed_km_per_s": 2.02, "debye_temperature_K": 210, "minimum_lattice_thermal_conductivity_W_per_m_K": 0.47}, "ground_state": {"method": "r²SCAN", "program": "dft", "energy_above_hull_meV_per_atom": 0, "magnetic_order": "none"}, "notes_on_the_results": {"notes": ["The crystal is so anisotropic that its polycrystal's shear modulus, and what follows from that, is only a rough guide."]}, "run_times": {"this_property": ["r²SCAN relaxation in a fixed cell for the elastic constants, 7 runs (16 atoms, 48 k-points): from 13 s (2 steps) to 31 s (5 steps) on 16 vCPUs (AMD EPYC), summing to 3.0 min."]}}